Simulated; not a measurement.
{"formula": "ZrTi3N4", "space_group": "Pm-3m", "property": "vacancy", "of": {"defect": "Ti vacancy", "charge": 0}, "method": {"name": "r²SCAN supercell, relaxed in a fixed cell", "program": "dft", "known_error": "In 25 pure metals the vacancy's energy was 0.3 eV from the measured one on average and up to 1.1 eV off; no alloy or metallic compound was checked, and of magnetic compounds only two oxides, whose O vacancies were 0.3 and 0.9 eV too high."}, "notes": ["It is in a supercell of 72 atoms that repeats every 9.7 Å.", "In the compound the chemical potential of Ti is at most its element's, and wherever it is lower, the vacancy costs less by as much."], "structure": {"cell": {"a": 4.343}, "sites": [["Zr", "1a", 0, 0, 0], ["Ti", "3c", 0, 0.5, 0.5], ["N", "1b", 0.5, 0.5, 0.5], ["N", "3d", 0.5, 0, 0]], "relaxed_in": "r²SCAN", "starting_structure": "an ordered model of a disordered alloy, made by putting other elements into a structure from the Materials Project or the Crystallography Open Database and relaxing it with the learned potential PET-OMat"}, "values": {"formation_energy_with_its_atom_put_in_its_element_eV": 2.59, "the_same_with_no_atom_moved_eV": 3.67, "element_as": "ω-Ti (space group P6/mmm, lower in r²SCAN than its usual form)", "change_of_net_moment_muB": 0.0}, "ground_state": {"method": "r²SCAN", "program": "dft", "energy_above_hull_meV_per_atom": 74, "magnetic_order": "none"}, "notes_on_the_results": {"notes": ["Relaxing moves the nearest atoms: 6 N by 0.12 Å outwards on average.", "A learned potential (PET-OMat) gave DFT its first guess, and found no other low minimum by pushing the atoms around this vacancy."]}, "run_times": {"this_property": ["The learned potential PET-OMat, relaxations of a supercell with a vacancy (71 atoms, 1 defect position): 32 s on 16 vCPUs (AMD EPYC).", "r²SCAN relaxation in a fixed cell, 2 runs (3×3×3 k-mesh, 5 steps): 43 s (71 atoms) and 50 s (72 atoms) on 16 vCPUs (AMD EPYC).", "r²SCAN single point, 4 runs (71 atoms): from 31 s (3×3×3 k-mesh) to 3.2 min (6×6×6 k-mesh) on 16 vCPUs (AMD EPYC), summing to 5.8 min.", "r²SCAN single point, 2 runs (8 atoms): 12 s (243 k-points) and 72 s (1,944 k-points) on 4 vCPUs (AMD EPYC).", "Together these used 2.2 vCPU-hours.", "Its runs, timed or not, include those on the perfect crystal, but not any shared ones behind its element's energy."]}}